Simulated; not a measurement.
{"formula": "BaY2PdO5", "space_group": "P4/mbm", "property": "Seebeck coefficient against doping and temperature", "of": {"carriers": "holes"}, "method": {"name": "Boltzmann equation at a constant relaxation time, on HSE06's bands with spin–orbit coupling, as our own script fitted them to its levels and r²SCAN's", "program": "The DFT code and BoltzTraP2 26.3.1"}, "notes": ["BoltzTraP2 interpolated the bands from 104 k-points that symmetry leaves distinct, and misses further points near the edges by about 2 meV.", "Each mass is that of one parabolic band with as many holes and the same conductivity or Seebeck coefficient.", "The values without an axis are for grains of all orientations side by side.", "While one sign of carrier conducts, the coefficient depends on how the relaxation time changes with energy, and not on its length. The second set of values has scattering in proportion to the density of states, which in doped crystals missed measurements by more, nearly always falling short, and sometimes had the wrong sign.", "Doping only moves the Fermi level in the static crystal's bands, which is crude at 10²¹ per cm³. Phonon drag and polarons are left out, and whether the crystal can be so doped or so heated isn't calculated.", "The remaining notes are on the crystal's structure and ground state.", "In our tests on compounds of Rh, Ir, Pd, Pt or Au with oxygen or a halogen, the gap in r²SCAN was typically 30 to 50% narrower than HSE06's, which may itself be too wide."], "caution": "Some of these results are doubtful; see the notes after them.", "structure": {"cell": {"a": 6.525, "c": 5.86}, "sites": [["Ba", "2a", 0, 0, 0], ["Y", "4h", 0.1736, 0.6736, 0.5], ["Pd", "2d", 0, 0.5, 0], ["O", "2b", 0, 0, 0.5], ["O", "8k", 0.3593, 0.8593, 0.2587]], "relaxed_in": "r²SCAN", "starting_structure": "a measured one from the Crystallography Open Database"}, "values": {"net_doping_per_cm3": [1e+18, 1e+19, 1e+20, 1e+21], "seebeck_coefficient_microvolt_per_K": {"300 K": [688, 491, 306, 164], "600 K": [812, 614, 417, 227], "900 K": [851, 652, 454, 257]}, "seebeck_coefficient_with_scattering_by_density_of_states_microvolt_per_K": {"300 K": [557, 360, 176, 74], "600 K": [708, 510, 316, 154], "900 K": [786, 587, 391, 207]}, "seebeck_coefficient_by_axis_microvolt_per_K": {"a": {"300 K": [667, 470, 287, 158], "600 K": [806, 608, 412, 225], "900 K": [849, 650, 452, 256]}, "c": {"300 K": [729, 532, 341, 171], "600 K": [822, 624, 426, 230], "900 K": [854, 655, 457, 258]}}, "conductivity_over_relaxation_time_1e18_per_ohm_m_s": {"300 K": [0.011, 0.11, 1.1, 10], "600 K": [0.0098, 0.098, 0.97, 9.5], "900 K": [0.0086, 0.086, 0.85, 8.3]}, "conductivity_over_relaxation_time_by_axis_1e18_per_ohm_m_s": {"a": {"300 K": [0.011, 0.11, 1.0, 9.0], "600 K": [0.0087, 0.087, 0.87, 8.3], "900 K": [0.0075, 0.075, 0.75, 7.3]}, "c": {"300 K": [0.011, 0.11, 1.1, 13], "600 K": [0.012, 0.12, 1.2, 12], "900 K": [0.011, 0.11, 1.1, 10]}}, "fermi_level_below_the_valence_band_top_eV": {"300 K": [-0.13, -0.07, 0.0, 0.08], "600 K": [-0.34, -0.22, -0.1, 0.04], "900 K": [-0.57, -0.39, -0.21, -0.02]}, "conductivity_mass_in_electron_masses": {"300 K": [2.6, 2.6, 2.6, 2.7], "600 K": [2.9, 2.9, 2.9, 3.0], "900 K": [3.3, 3.3, 3.3, 3.4]}, "seebeck_mass_in_electron_masses": {"300 K": [4.5, 4.5, 5.0, 6.9], "600 K": [5.9, 5.9, 6.0, 6.1], "900 K": [5.3, 5.3, 5.3, 5.2]}, "highest_power_factor_over_relaxation_time_1e10_W_per_m_K2_s": {"300 K": 28, "600 K": 49, "900 K": 55}, "doping_at_that_power_factor_per_cm3": {"300 K": 1e+21, "600 K": 1e+21, "900 K": 1e+21}, "seebeck_coefficient_at_that_power_factor_microvolt_per_K": {"300 K": 164, "600 K": 227, "900 K": 257}, "gap_of_these_bands_eV": 3.9}, "ground_state": {"method": "r²SCAN", "program": "dft", "energy_above_hull_meV_per_atom": 5, "magnetic_order": "none"}, "notes_on_the_results": {"notes": ["The bands are r²SCAN's, corrected by a fit to HSE06's own levels at 36 k-points. Near the edges the fit misses a point that is left out of it by about 6 meV, on average.", "The bands have a gap of 3.90 eV, against a gap of 2.51 eV in r²SCAN with spin–orbit coupling.", "Within 0.3 eV of their top, the valence bands have maxima at Z (one valley), at Z (one valley, 0.06 eV lower), at M (one valley, shared by 2 bands, 0.11 eV lower), at Z (one valley, 0.11 eV lower) and further off at other points. Valleys with a barrier of under 15 meV between them count as one.", "The highest power factor is sought among the dopings of 10¹⁷ to 10²¹ per cm³ that give the coefficient the carriers' own sign, and leave the Fermi level within 0.5 eV of the gap. At 300, 600 and 900 K it is still rising at one of those limits."], "on_the_method": {"known_error": "In our only tests with gaps over 1 eV in r²SCAN, on three oxides and TiCoSb, whose gaps reach 2.2 eV, it fell short of all 14 measured coefficients, typically by a third."}}, "run_times": {"this_property": ["r²SCAN+SOC single point with band energies, 5 runs (18 atoms, 36 k-points): from 12 s (bands at 4 k-points) to 37 s (bands at 60 k-points) on 16 vCPUs (AMD EPYC), summing to 1.9 min.", "Gaussian-process model of a hybrid's correction to the bands, 3 runs: 2 s each on 4 vCPUs (AMD EPYC), summing to 6 s.", "HSE06+SOC single point with band energies, 4 runs (18 atoms, 3×3×3 k-mesh, light settings): from 82 s (bands at 6 k-points) to 1.9 min (bands at 9 k-points) on 32 vCPUs (AMD EPYC), summing to 6.5 min.", "BoltzTraP2, band interpolation and Boltzmann transport (18 atoms, 14 bands, 104 irreducible k-points): 4 s on 4 vCPUs (AMD EPYC).", "BoltzTraP2, band interpolation and search for valleys (18 atoms, 14 bands, 104 irreducible k-points): 2 s on 4 vCPUs (AMD EPYC).", "Together these used 4.0 vCPU-hours."]}}